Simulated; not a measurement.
{"formula": "Ga4AlSb5", "space_group": "R3m", "property": "point defect", "of": {"defect": "O on Sb's site", "site": ["Sb", "3a", 0, 0, 0.8504]}, "method": {"name": "r²SCAN+rVV10 supercell at one k-point, searched from several starting structures in PBEsol, corrected for its size, and set against HSE06's band edges", "program": "VASP 6.6.1, with our DFT code for the band edges and the permittivity, and pydefect 0.10.1 for the correction", "known_error": "Twenty donors' levels were 0.15 eV from measured ones on average, but the seven deeper than 0.1 eV were 0.4 off and the worst 1.4; formation energies were 0.5 eV off for Schottky and Frenkel pairs, nearly all in halides, and a like calculation of neutral oxygen vacancies was 0.8 eV off."}, "notes": ["O₂ is taken as no richer than at 1000 K and 1 bar, and all else is at 0 K.", "Only the nearest neighbours are listed, so longer bonds may be left out.", "The remaining notes are on the crystal's structure and ground state.", "Without spin–orbit coupling, a narrow gap in r²SCAN+rVV10 of a compound of Sb, Te, Hg or Tl can be too wide as well as too narrow.", "With spin–orbit coupling a gap in r²SCAN+rVV10 is usually too narrow, so it needn't be nearer the real one than the gap without."], "values": {"host_band_gap_eV": 0.96, "stable_charges": [1, -1], "transition_levels": [{"charges": "+1/-1", "above_valence_band_eV": 0.26, "below_conduction_band_eV": 0.71}], "formation_energy_with_fermi_level_at_valence_band_top_eV": {"+1": 3.93, "0": 4.3, "-1": 4.44, "-2": 5.52, "-3": 6.64}, "formation_energy_with_fermi_level_in_mid_gap_eV": 3.96, "growth_for_these_energies": {"favours_the_defect": "most", "chemical_potentials_from_elements_at_0_K_eV": {"O": -5.57, "Sb": -0.41}, "in_equilibrium_with": ["elemental Ga", "solid AlSb from the Materials Project", "solid GaSb from the Materials Project", "solid Al₂O₃ from the Materials Project"]}, "capture_of_a_carrier": {"charge_before": 1, "captures": "electron", "zero_phonon_line_eV": 0.59, "relaxation_energy_eV": 0.16, "mean_phonon_energy_meV": 13, "huang_rhys_factor": 12.3, "classical_barrier_to_nonradiative_capture_eV": 0.28, "emission_peak_if_radiative_eV": 0.43, "emission_width_at_300_K_eV": 0.22}}, "structure": {"cell": {"a": 4.325, "c": 52.961}, "sites": [["Ga", "3a", 0, 0, 0], ["Ga", "3a", 0, 0, 0.2004], ["Ga", "3a", 0, 0, 0.3998], ["Ga", "3a", 0, 0, 0.6002], ["Al", "3a", 0, 0, 0.8], ["Sb", "3a", 0, 0, 0.0499], ["Sb", "3a", 0, 0, 0.2503], ["Sb", "3a", 0, 0, 0.4498], ["Sb", "3a", 0, 0, 0.6501], ["Sb", "3a", 0, 0, 0.8504]], "relaxed_in": "r²SCAN+rVV10", "starting_structure": "a guess, made by putting other elements into another crystal's structure, and relaxing or resizing it with learned potentials"}, "ground_state": {"method": "r²SCAN+rVV10", "program": "our DFT code", "energy_above_hull_meV_per_atom": 1, "magnetic_order": "none"}, "notes_on_the_results": {"notes": ["Charges from +1 to −3 were calculated, in a supercell of 70 atoms whose images lie 11.4 Å apart. There, at one mean-value k-point, away from Γ, VASP relaxed 23 defect structures with PBEsol, and then, with r²SCAN+rVV10, the best at each charge that the defect held. A relaxation stops, often at its first step in the second functional, once it is predicted to gain under 4 meV more in the first or 8 meV in the second, and that gain is counted. One that runs out of steps may have up to 50 meV left. The size correction (after Kumagai and Oba) uses a static permittivity of 15.0 to 15.2 by axis. Of three sites it is on the one that is lowest at a charge of +1, by 0.42 and 0.43 eV in PBEsol. Its other charges were started only there, and on another site its levels may differ. Of the five sites that Sb has, only three were calculated.", "Aligned by the mean electrostatic potential, HSE06's valence-band top lies 0.15 eV below r²SCAN+rVV10's, and its conduction-band bottom 0.21 eV above r²SCAN+rVV10's, whose gap is 0.60 eV with the supercell's settings. These values leave out spin–orbit coupling, which narrows the ground state's gap by 0.21 eV. Unless it is said below, a deep level stays put while those edges move, so its depth changes by that edge's shift.", "The level (+1/−1) takes more than one electron at once (negative U), and there the charge 0 lies 0.11 eV higher.", "At a charge of +1, it has 1 Al at 1.84 Å and 2 Ga at 2.07 Å, where Sb had 3 Ga at 2.65 Å and 1 Al at 2.67 Å (of which 1 Ga is now 3.89 Å away), and lies 0.7 Å off the site. At a charge of −1, it has 1 Al at 1.81 Å and 2 Ga at 2.00 to 2.07 Å, where Sb had 3 Ga at 2.65 Å and 1 Al at 2.67 Å (of which 1 Ga is now 3.38 Å away), and lies 0.9 Å off the site, and one Ga atom has moved 1.5 Å towards the defect's site.", "At a charge of −3 it or the atoms near it can rearrange, but the best such structure that was found misses being stable by 0.27 eV where it comes nearest: it has 1 Al at 1.75 Å and 2 Ga at 1.93 to 2.30 Å, where Sb had 3 Ga at 2.65 Å and 1 Al at 2.67 Å (of which 1 Ga is now 3.12 Å away), and lies 1.2 Å off the site, and one Ga atom has moved 1.2 Å towards the defect's site.", "At a charge of +1 the defect can capture an electron from the conduction-band bottom, which frees 0.59 eV. The atoms then move, by 5.1 amu^½ Å in mass-weighted distance, and give 0.16 eV to phonons, so the emission peaks at 0.43 eV. By the forces that set off that motion, the phonons' mean energy is 13 meV, and so the Huang–Rhys factor is 12. That makes the band 0.11 eV wide at half its height in the cold, and 0.22 eV at 300 K. The two states' parabolas cross 0.28 eV up, which is the classical barrier to capture without light. Any error in HSE06's gap passes into these energies. This capture is at the level (+1/0), 0.37 eV above the valence-band top and 0.59 eV below the conduction-band bottom. That isn't among the levels above, since the state at a charge of 0 misses being stable by 0.11 eV where it comes nearest. In that state, with one unpaired electron and 37% of the atoms' spin on one Ga, it has 1 Al at 1.83 Å and 2 Ga at 2.07 Å, where Sb had 3 Ga at 2.65 Å and 1 Al at 2.67 Å (of which 1 Ga is now 3.38 Å away), and lies 0.7 Å off the site. Stiff modes rule the phonons' mean energy, so the Huang–Rhys factor is a lower bound. In our tests in GaN, this method's emission peaks were 0.15 to 0.9 eV too low."]}, "run_times": {"this_property": ["Our DFT code, r²SCAN single point, 2 runs (10 atoms): 9 s (49 k-points) and 15 s (169 k-points) on 4 vCPUs (AMD EPYC).", "Our DFT code, r²SCAN single point with band energies, 3 runs (10 atoms, 100 k-points): from 14 s (bands at 7 k-points) to 27 s (bands at 55 k-points) on 4 vCPUs (AMD EPYC), summing to 57 s.", "Our DFT code, HSE06 single point with band energies (10 atoms, 64 k-points, bands at 2 k-points): 2.0 min on 16 vCPUs (AMD EPYC).", "Our DFT code, r²SCAN DFPT Γ-point phonons, permittivity and Born charges with their ground state (10 atoms, 169 k-points, further k-points of its own for the field's response): 4.4 min on 16 vCPUs (AMD EPYC).", "pydefect, finite-size charge corrections, 24 runs: 2 to 3 s each on 4 vCPUs (AMD EPYC), summing to 59 s.", "Its runs, timed or not, include those on the perfect crystal, and any on an element, but not those behind its hull of competing phases."]}}